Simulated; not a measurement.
{"formula": "Hf4Rh12P", "space_group": "Im-3m", "property": "relaxed structure and formation energy", "method": {"name": "r²SCAN", "program": "dft", "known_error": "On alloys and other crystals with few anions or none in our tests, it missed measured formation enthalpies by 0.05 eV per atom and volumes by 1.5% on average. Its competing phases and elements may have used any of our builds. Put on one zero, their energies agreed within 0.13 meV per atom in nine of ten, but about one magnetic run in fifty ended in another state."}, "notes": ["A learned potential took the relaxation's first steps, and DFT finished it. No distortion of lower symmetry was looked for, except any that an order of spins or orbitals brings, so the crystal may be unstable against one.", "The values with spin–orbit coupling rest on a further run, with no atom moved. All the others leave it out.", "The hull is built from a list of measured and predicted phases of these elements, in the same method. Most of those were relaxed by a learned potential and then loosely by DFT, which in a few left the potential's cell as it was.", "In our tests the cohesive energies of 22 transition metals missed by 0.4 eV per atom on average, and a compound carries its elements' errors in proportion.", "The states at the Fermi level are averaged over about 0.1 eV.", "A label such as Rh1 counts that element's sites, in the structure's order.", "The formation energy is relative to hcp Hf, fcc Rh and black P (measured enthalpies usually start from red P or else from white P, which lies higher).", "Our list of phases has no other structure of this formula, so none was compared."], "values": {"formation_energy_eV_per_atom": -0.847, "energy_above_hull_meV_per_atom": 0, "cohesive_energy_eV_per_atom": 6.38, "band_gap_eV": 0.0, "states_at_fermi_level_per_eV_per_atom": 0.74, "unenhanced_sommerfeld_coefficient_mJ_per_K2_per_mol_of_atoms": 1.74, "density_g_per_cm3": 12.84, "volume_Å3_per_atom": 15.06, "magnetic_order": "none", "formation_energy_with_spin_orbit_eV_per_atom": -0.846, "band_gap_with_spin_orbit_eV": 0.0, "states_at_fermi_level_with_spin_orbit_per_eV_per_atom": 0.74, "dimensions_of_bonding": 3, "is_polar": false, "nearest_neighbours_Å": {"Rh–P": 2.17, "Rh–Rh": 2.71, "Hf–Rh": 2.83}, "neighbours": {"Hf": "12 Rh at 2.83 Å [cuboctahedron]", "Rh1": "8 Rh (4 at 2.71 and 4 at 2.83 Å) and 4 Hf at 2.83 Å [cuboctahedron]", "Rh2": "1 P at 2.17 Å, 8 Rh (4 at 2.71 and 4 at 3.07 Å) and 4 Hf at 2.83 Å", "P": "6 Rh at 2.17 Å [PRh₆ octahedron]"}, "lowest_mixture_of_other_formulas": [{"formula": "HfRh3", "space_group": "Pm-3m", "share_of_atoms": 0.824, "formation_energy_eV_per_atom": -0.779, "structure_is_from": "the Materials Project"}, {"formula": "Rh2P", "space_group": "Fm-3m", "share_of_atoms": 0.088, "formation_energy_eV_per_atom": -0.844, "structure_is_from": "the Materials Project"}, {"formula": "HfRhP", "space_group": "Pnma", "share_of_atoms": 0.088, "formation_energy_eV_per_atom": -1.32, "structure_is_by_analogy": true}], "energy_above_that_mixture_meV_per_atom": -15}, "structure": {"cell": {"a": 8.001}, "sites": [["Hf", "8c", 0.25, 0.25, 0.25], ["Rh", "12d", 0.25, 0, 0.5], ["Rh", "12e", 0.2717, 0, 0], ["P", "2a", 0, 0, 0]], "relaxed_in": "r²SCAN", "before_relaxation": {"source": "a guess, made by putting other elements into another crystal's structure, and relaxing or resizing it with learned potentials", "space_group": "Im-3m", "cell": {"a": 8.01}, "sites": [["Hf", "8c", 0.25, 0.25, 0.25], ["Rh", "12d", 0.25, 0, 0.5], ["Rh", "12e", 0.2733, 0, 0], ["P", "2a", 0, 0, 0]]}}, "notes_on_the_results": {"notes": ["The relaxed crystal is itself among the listed phases, one built by analogy with a form of Th₄Rh₁₂P.", "No lower state came from starting with parallel or opposed spins."]}, "run_times": {"relaxation_and_ground_state": ["The learned potential PET-MAD, first guess at the structure, which DFT may not use (17 atoms): 10 s on 4 vCPUs (Intel Xeon).", "r²SCAN single point, 13 runs (17 atoms): from 11 s (5×5×5 k-mesh, light settings) to 63 s (5×5×5 k-mesh, spin-polarised, light settings) on 4 vCPUs (Intel Xeon), summing to 6.8 min.", "r²SCAN single point, 5 runs: from 11 s (17 atoms, 10×10×10 k-mesh) to 1.7 min (17 atoms, 5×5×5 k-mesh, spin-polarised, light settings) on 16 vCPUs, summing to 3.9 min.", "r²SCAN relaxation (17 atoms, 6×6×6 k-mesh, 5 steps): 6 s on 16 vCPUs (AMD EPYC).", "r²SCAN single point with band energies (17 atoms, 6×6×6 k-mesh, bands at 50 k-points): 14 s on 16 vCPUs (Intel Xeon).", "r²SCAN single point with density of states (17 atoms, 5×5×5 k-mesh, 10×10×10 k-mesh for the density of states): 12 s on 16 vCPUs (Intel Xeon).", "r²SCAN+SOC single point with density of states (17 atoms, 5×5×5 k-mesh, 10×10×10 k-mesh for the density of states): 50 s on 16 vCPUs (Intel Xeon).", "Together these used 1.9 vCPU-hours."]}}